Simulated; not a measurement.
{"formula": "CeIBrF", "space_group": "R3m", "property": "magnetic ground state among collinear orders", "method": {"name": "r²SCAN+rVV10", "program": "dft", "known_error": "On compounds of Ce, Yb and the actinides in our tests, it told rightly whether a magnet has a net moment or is an antiferromagnet in 29 of 41, and gave moments to 30 of 43 that have no magnetic order. Its competing phases and elements may have used any of our builds. Put on one zero, their energies agreed within 0.13 meV per atom in nine of ten, but about one magnetic run in fifty ended in another state."}, "notes": ["The moments are spins alone, and a site's is that within a sphere whose radius is about 0.4 of its atom's shortest bond.", "The values with spin–orbit coupling rest on a further run, with no atom moved and the spins started along c. All the others leave it out. A small change in Ce's spin doesn't show that the coupling matters little.", "r²SCAN leaves the 4f electron of trivalent Ce at the Fermi level, which can make an insulator a metal. A partly filled 4f shell has several states in r²SCAN, and a calculation can end in one that is up to 0.1 eV per atom above the lowest.", "The moment on Ce is the spin alone, without the orbital moment, which opposes the spin and is usually larger."], "caution": "Some of these results are doubtful; see the notes after them.", "structure": {"cell": {"a": 4.201, "c": 22.282}, "sites": [["Ce", "3a", 0, 0, 0], ["I", "3a", 0, 0, 0.233], ["Br", "3a", 0, 0, 0.4197], ["F", "3a", 0, 0, 0.6669]], "relaxed_in": "r²SCAN+rVV10", "starting_structure": "a calculated one from the Alexandria database"}, "values": {"magnetic_order": "antiferromagnetic", "kind_of_order_is_decided_in_this_method": false, "net_moment_μB_per_formula_unit": 0.0, "site_moments_μB": {"Ce": [0.96, -0.96]}, "with_spin_orbit": {"sizes_of_spin_moments_μB": {"Ce": 0.95}}, "without_it_on_the_same_k_points": {"sizes_of_spin_moments_μB": {"Ce": 0.96}}, "list_of_orders": [{"order": "the ground state's order (spins opposed in 2/3 of the Ce–Ce pairs at 4.20 Å, 1/3 at 7.28 Å and 1/3 at 7.82 Å)", "energy_meV_per_magnetic_atom": -26}, {"order": "spins opposed in 2/3 of the Ce–Ce pairs at 4.20 Å, 2/3 at 7.28 Å and 1/3 at 7.82 Å", "energy_meV_per_magnetic_atom": -7.6}, {"order": "spins opposed in 2/3 of the Ce–Ce pairs at 4.20 Å, 2/3 at 7.28 Å and 2/3 at 7.82 Å", "energy_meV_per_magnetic_atom": -7.6}, {"order": "parallel spins", "energy_meV_per_magnetic_atom": 0}]}, "ground_state": {"method": "r²SCAN+rVV10", "program": "dft", "energy_above_hull_meV_per_atom": 0}, "notes_on_the_results": {"notes": ["By their coarse meshes of k-points, the list's energies can be several meV off.", "The magnetic order is undecided, since the states that were compared may fill their orbitals differently. The values are for the one that ends lowest. Spins are opposed in 2/3 of the Ce–Ce pairs at 4.20 Å. The spins form (110) layers 2.1 Å apart, two up and two down.", "This is the lowest state found from ten collinear starts. The list's distances and energies, per Ce, are from rougher runs with fewer k-points, on the structure relaxed from parallel spins. With the two compared states relaxed and with the full k-points, this state lies 27 meV per Ce below parallel spins. The list leaves out further states, from +162 up.", "In our runs on such 4f spins, the parallel order and the best opposed one mostly lie within a few meV, so a difference this large probably comes from another filling of the 4f orbitals. So the order is in doubt.", "Beside the open 4f shell of trivalent Ce, the gap in r²SCAN+rVV10 usually opens at the 4f levels, and one of this size was typically a third of HSE06's in our tests."]}}